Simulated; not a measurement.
{"formula": "La2Rh4GeSi3", "space_group": "P-4m2", "property": "electric field gradients and quadrupole couplings", "method": {"name": "r²SCAN", "program": "dft", "known_error": "In our tests on 74 crystals, 83 quadrupole couplings of various elements lay typically 10% from the measured ones, and within 25% four times in five, though small ones can be far off."}, "notes": ["The gradients are for atoms at rest. Vzz is the tensor's principal value of largest size. A coupling is the size of eQVzz/h, for the isotope's tabulated quadrupole moment Q (Stone, IAEA, INDC(NDS)-0833, 2021). A site's number counts its element's sites in the structure's order."], "structure": {"cell": {"a": 4.232, "c": 9.93}, "sites": [["La", "2g", 0, 0.5, 0.2556], ["Rh", "1a", 0, 0, 0], ["Rh", "1b", 0.5, 0.5, 0], ["Rh", "2g", 0, 0.5, 0.6303], ["Ge", "1c", 0.5, 0.5, 0.5], ["Si", "1d", 0, 0, 0.5], ["Si", "2g", 0, 0.5, 0.8761]], "relaxed_in": "r²SCAN", "starting_structure": "a calculated one from the Alexandria database"}, "values": {"sites": {"La": {"Vzz_1e21_V_per_m2": 5.51, "asymmetry": 0.19, "Vzz_axis": "along c", "isotope": "139La", "quadrupole_coupling_size_MHz": 27.4, "highest_NQR_line_MHz": 5.86}, "Rh1": {"Vzz_1e21_V_per_m2": 1.77, "asymmetry": 0.0}, "Rh2": {"Vzz_1e21_V_per_m2": 1.93, "asymmetry": 0.0}, "Rh3": {"Vzz_1e21_V_per_m2": -2.5, "asymmetry": 0.26}, "Ge": {"Vzz_1e21_V_per_m2": -8.34, "asymmetry": 0.0, "isotope": "73Ge", "quadrupole_coupling_size_MHz": 39.5, "highest_NQR_line_MHz": 6.59}, "Si1": {"Vzz_1e21_V_per_m2": -3.16, "asymmetry": 0.0}, "Si2": {"Vzz_1e21_V_per_m2": -1.86, "asymmetry": 0.02}}}, "ground_state": {"method": "r²SCAN", "program": "dft", "energy_above_hull_meV_per_atom": 43, "magnetic_order": "none"}, "notes_on_the_results": {"notes": ["At Rh1, Rh2, Rh3, Ge, Si1 and Si2, a coarser mesh of k-points may change the gradient by up to a quarter, or by 0.04 × 10²¹ V/m² where it is small."]}, "run_times": {"this_property": ["r²SCAN single point with electric field gradients (10 atoms, 2,250 k-points): 26 s on 16 vCPUs (AMD EPYC).", "r²SCAN single point with electric field gradients (10 atoms, 1,024 k-points): 59 s on 4 vCPUs (AMD EPYC).", "Together these used 11 vCPU-minutes."]}}